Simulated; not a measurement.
{"formula": "ZnO", "space_group": "P6_3mc", "property": "point defect", "of": {"defect": "Ag on Zn's site"}, "method": {"name": "DD-RSH-CAM supercell at one k-point, with the atoms relaxed from where r²SCAN left them after a search in PBEsol, and corrected for its size, with r²SCAN's changes of energy in a larger supercell of 140 atoms", "program": "VASP 6.6.1, with our DFT code for the band gap and the permittivities, and pydefect 0.10.1 for the correction", "known_error": "Four deep acceptors' levels were 0.4 to 1.2 eV deeper than measured; those tests had no larger supercell and no relaxation in the hybrid. This method failed a later check on impurities of many sorts, though it would have passed without the cases in Ge. It missed 6 of 24 measured levels, and we allowed at most a fifth. With each missed one put at a band edge, it was off by 19% of the gap on average, and a guess of mid-gap by 28%. That leaves out 82 more, which it hadn't settled or hadn't been run for. Of the 17 in hosts other than Ge it missed 3, and was off by 14%, against that guess's 25%."}, "notes": ["Charges from +1 to −3 were calculated, in a supercell of 72 atoms whose images lie 9.7 Å apart. There, at one mean-value k-point, away from Γ, VASP relaxed 17 defect structures with PBEsol, and then, with r²SCAN, the best at each charge that the defect held. A relaxation stops, often at its first step in the second functional, once it is predicted to gain under 4 meV more in the first or 8 meV in the second, and that gain is counted. One that runs out of steps may have up to 50 meV left. The size correction (after Kumagai and Oba) uses a static permittivity of 8.8 to 9.7 by axis.", "Where Ag has a partly filled d or f shell, its levels are less sure, since its starting structures and spins are r²SCAN's, and a hybrid too can misplace such a shell.", "Each charge's spin was chosen in PBEsol, at a k-point that splits degenerate levels, so a higher one may be the true one. Only the nearest neighbours are listed, so longer bonds may be left out.", "In our tests on nine oxides of Zn, Cd or main-group metals, DD-RSH-CAM's gap was always wider than the measured one, by 0.7 eV on average. So this gap may be too wide, and levels may lie nearer one edge or both than is given.", "The remaining notes are on the crystal's structure and ground state.", "The gap of an oxide of Zn, Cd, In or tetravalent Sn in r²SCAN is often half the real one."], "caution": "Some of these results are doubtful; see the notes after them.", "values": {"host_band_gap_eV": 3.92, "stable_charges": [1, 0, -1], "transition_levels": [{"charges": "+1/0", "above_valence_band_eV": 1.26, "below_conduction_band_eV": 2.67}, {"charges": "0/-1", "above_valence_band_eV": 2.04, "below_conduction_band_eV": 1.88}], "capture_of_a_carrier": {"charge_before": 0, "captures": "electron", "zero_phonon_line_eV": 1.88, "relaxation_energy_eV": 0.87, "mean_phonon_energy_meV": 63, "huang_rhys_factor": 13.8, "classical_barrier_to_nonradiative_capture_eV": 0.29, "emission_peak_if_radiative_eV": 1.01, "emission_width_at_300_K_eV": 0.6}}, "measured": ["Measured on ZnO (P63mc): defect level above the valence band 200 meV (for Ag, acceptor, on Zn site).", "Measured on ZnO (P63mc): defect level above the valence band 200 meV, or 0.2 eV (for Ag, acceptor, on Zn site).", "Measured on ZnO (P63mc): defect level above the valence band 0.2 eV (for Ag, acceptor, photoluminescence).", "Measured on ZnO (P63mc): defect level below the conduction band 0.23 eV (for Ag, acceptor, on Zn site).", "Measured on ZnO (P63mc): defect level below the conduction band 0.23 eV (for Ag, acceptor)."], "structure": {"cell": {"a": 3.235, "c": 5.212}, "sites": [["Zn", "2b", "1/3", "2/3", 0], ["O", "2b", "1/3", "2/3", 0.3795]], "relaxed_in": "r²SCAN", "starting_structure": "a measured one from the Crystallography Open Database"}, "ground_state": {"method": "r²SCAN", "program": "our DFT code", "energy_above_hull_meV_per_atom": 0, "magnetic_order": "none"}, "notes_on_the_results": {"notes": ["VASP then relaxed the perfect cell and four of the defect's structures in DD-RSH-CAM, on the same lattice. The perfect cell's atoms moved by up to 0.01 Å, which gained 0.01 eV, and the defect's structures were given the same moves beforehand. The valence-band top is the perfect cell's highest level, moved by r²SCAN's step from its k-point to the true top, and the gap of 3.9 eV is DD-RSH-CAM's by our DFT code. DD-RSH-CAM's share of exact exchange falls from 100% at short range to 23% at long range, which is the inverse of the crystal's electronic permittivity, and is half way between at 0.3 Å.", "With r²SCAN, VASP also relaxed the states that are stable or nearly so in a larger supercell, of 140 atoms whose images lie 12.4 Å apart, and corrected them likewise. That changed their energies by +0.02 eV at +1, +0.07 eV at 0 and −0.08 eV at −1. DD-RSH-CAM wasn't run in that cell, and its energies at those charges are given the same changes. A still larger cell might move a level by up to as much again, either way.", "As the Fermi level rises through the gap, the defect's charge goes from +1 to 0, then −1. (+1/0) lies 1.26 eV above the valence-band top and 2.67 eV below the conduction-band bottom. (0/−1) lies 2.04 eV above the valence-band top and 1.88 eV below the conduction-band bottom.", "Counting from the valence-band top, the study from r²SCAN's energies, in HSE06's gap of 2.5 eV, has (+1/0) unsettled at 0.82 eV; (0/−1) at 1.44 eV. That puts (0/−1) 1.09 eV below HSE06's conduction-band bottom. That study's energy at a charge of 0 isn't plain r²SCAN's, whose self-interaction tends to spread a carrier. The trapped hole's energy is taken from its orbital, as calculated in the same structure without that carrier. Not all of that study's levels are settled.", "At a charge of −1, it has 4 O at 2.27 Å, where Zn had 4 O at 1.97 Å. At a charge of 0, with one unpaired electron and 76% of the atoms' spin on one Ag and one O, it has 4 O at 2.06 to 2.24 Å, where Zn had 4 O at 1.97 Å. At a charge of +1, with two unpaired electrons and 85% of the atoms' spin on three O and one Ag, it has 4 O at 2.10 to 2.15 Å, where Zn had 4 O at 1.97 Å.", "The defect's own relaxation in DD-RSH-CAM gained 0.31 eV at +1, 0.04 eV at 0 and 0.01 eV at −1. With self-interaction taken out, the study in r²SCAN traps a hole 1.44 eV from the valence-band top, at a charge of 0. Methods can differ by half an eV or more on such a carrier, even on one structure.", "At a charge of 0 the defect can capture an electron from the conduction-band bottom, which frees 1.88 eV. The atoms then move, by 2.1 amu^½ Å in mass-weighted distance, and give 0.87 eV to phonons, so the emission peaks at 1.01 eV. Of that relaxation, 0.27 eV is the correction for the cell's size, mostly for the ions' polarisation beyond it. The motion and its forces are only those within the cell. By the forces that set off that motion, the phonons' mean energy is 63 meV, and so the Huang–Rhys factor is 14. That makes the band 0.55 eV wide at half its height in the cold, and 0.60 eV at 300 K. The two states' parabolas cross 0.29 eV up, which is the classical barrier to capture without light. Any error in DD-RSH-CAM's gap passes into these energies. Stiff modes rule the phonons' mean energy, so the Huang–Rhys factor is a lower bound. This hybrid's light wasn't checked against measurement."]}, "run_times": {"this_property": ["Our DFT code, r²SCAN DFPT permittivity and Born charges with their ground state (4 atoms, 600 k-points, 600-point k-mesh for the density and further k-points of its own for the field's response): 21 s on 4 vCPUs (Intel Xeon).", "Our DFT code, RPA@r²SCAN dielectric matrix at one q-point with its ground state (4 atoms, 18 k-points, 424 empty bands, 150 eV screening cutoff): 4 s on 4 vCPUs (Intel Xeon).", "Our DFT code, DD-RSH-CAM single point (4 atoms, 405 k-points): 11 s on 16 vCPUs (Intel Xeon).", "Our DFT code, DD-RSH-CAM's screened stand-in single point with band energies (4 atoms, 405 k-points, bands at 1 k-point): 10 s on 16 vCPUs (Intel Xeon).", "Our DFT code, r²SCAN single point (4 atoms, 245 k-points): 4 s on 4 vCPUs (Intel Xeon Platinum 8488C).", "Our DFT code, HSE06 single point with band energies (4 atoms, 405 k-points, bands at 1 k-point): 16 s on 16 vCPUs (AMD EPYC).", "Our DFT code, r²SCAN single point with band energies (4 atoms, 486 k-points, bands at 4 k-points): 6 s on 4 vCPUs (Intel Xeon Platinum 8488C).", "Our DFT code, r²SCAN DFPT Γ-point phonons, permittivity and Born charges with their ground state (4 atoms, 600 k-points, 600-point k-mesh for the density and further k-points of its own for the field's response): 44 s on 4 vCPUs (Intel Xeon).", "pydefect, finite-size charge corrections, 29 runs: 2 to 4 s each on 4 vCPUs, summing to 67 s.", "Its runs, timed or not, include those on the perfect crystal, and the semilocal search for the defect's structures."]}}